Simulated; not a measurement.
{"formula": "CaSiTeO6", "space_group": "P-31c", "property": "Bader charges", "method": {"name": "r²SCAN, with Bader's analysis of the density", "program": "our DFT code", "known_error": "In our tests on over 100 crystals, our DFT code's and VASP's mean charges of an element differed by 0.01 e in the median, and by about 0.3 e at most, in perchlorates, where our DFT code's match a calculation with all the electrons."}, "notes": ["A Bader charge is not an oxidation state: in a salt it's usually smaller, and in an alloy it also counts how the atoms share the space.", "Our own script averages the atoms' charges, and gives any maximum of the density on a bond between two like atoms of a non-metal or metalloid to those atoms.", "The values leave out spin–orbit coupling.", "The remaining notes are on the crystal's structure and ground state.", "The gap in r²SCAN is typically 20 to 30% too narrow, by our tests."], "structure": {"cell": {"a": 4.922, "c": 10.139}, "sites": [["Ca", "2b", 0, 0, 0], ["Si", "2c", "1/3", "2/3", 0.25], ["Te", "2d", "2/3", "1/3", 0.25], ["O", "12i", 0.0193, 0.385, 0.1482]], "relaxed_in": "r²SCAN", "starting_structure": "a calculated one from the Alexandria database"}, "values": {"mean_charges_e": {"Ca": 1.69, "Si": 3.32, "Te": 3.45, "O": -1.41}, "mean_basin_volumes_Å3": {"Ca": 12.2, "Si": 2.6, "Te": 8.5, "O": 13.9}}, "ground_state": {"method": "r²SCAN", "program": "our DFT code", "energy_above_hull_meV_per_atom": 8, "magnetic_order": "none"}, "run_times": {"this_property": ["Our DFT code, r²SCAN single point with Bader charges (18 atoms, 256 k-points): 30 s on 4 vCPUs (AMD EPYC)."]}}